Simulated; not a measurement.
{"formula": "ZnMnO2", "space_group": "Pna2_1", "property": "electric field gradients and quadrupole couplings", "method": {"name": "r²SCAN+U (U = 1.7 eV on Mn)", "program": "dft", "known_error": "In our tests on 74 crystals, none a known magnet or with a U, 83 quadrupole couplings lay typically 10% from the measured ones, but small ones can be far off, and in four salts with nearly degenerate d orbitals Fe's Mössbauer splittings were mostly 1.6 to 3 times too large."}, "notes": ["The gradients are for atoms at rest. Vzz is the tensor's principal value of largest size. A coupling is the size of eQVzz/h, for the isotope's tabulated quadrupole moment Q (Stone, IAEA, INDC(NDS)-0833, 2021). A site's number counts its element's sites in the structure's order.", "The gradients are those of the magnetic state, whose order, uneven filling of the orbitals or slight distortion can give a site a gradient or an asymmetry that the structure's symmetry forbids. Where it makes a site's atoms differ, the largest is given. An NQR line leaves out the hyperfine field of that order, which would split it.", "The remaining notes are on the crystal's structure and ground state.", "In our tests on oxides of divalent Mn or Ni, the gap in r²SCAN with a U was mostly too narrow, by up to 1.8 eV.", "r²SCAN+U can choose the wrong magnetic order, or give one to a crystal that really has none."], "caution": "Some of these results are doubtful; see the notes after them.", "structure": {"cell": {"a": 5.697, "b": 6.635, "c": 5.319}, "sites": [["Zn", "4a", 0.0792, 0.1253, 0], ["Mn", "4a", 0.0839, 0.6244, 0.0004], ["O", "4a", 0.0765, 0.1184, 0.6285], ["O", "4a", 0.0907, 0.6318, 0.613]], "relaxed_in": "r²SCAN+U (U = 1.7 eV on Mn)", "starting_structure": "a calculated one from the Alexandria database"}, "values": {"sites": {"Zn": {"Vzz_1e21_V_per_m2": 0.47, "asymmetry": 0.07, "isotope": "67Zn", "quadrupole_coupling_size_MHz": 1.37, "highest_NQR_line_MHz": 0.411}, "Mn": {"Vzz_1e21_V_per_m2": -0.53, "asymmetry": 0.85, "Vzz_axis": "at 36° to its shortest bond (to O)", "isotope": "55Mn", "quadrupole_coupling_size_MHz": 4.25, "highest_NQR_line_MHz": 1.15}, "O1": {"Vzz_1e21_V_per_m2": -1.93, "asymmetry": 0.97, "isotope": "17O", "quadrupole_coupling_size_MHz": 1.2, "highest_NQR_line_MHz": 0.318}, "O2": {"Vzz_1e21_V_per_m2": 1.98, "asymmetry": 0.84, "isotope": "17O", "quadrupole_coupling_size_MHz": 1.22, "highest_NQR_line_MHz": 0.332}}}, "ground_state": {"method": "r²SCAN+U", "program": "dft", "energy_above_hull_meV_per_atom": 9, "magnetic_order": "antiferromagnetic"}, "notes_on_the_results": {"notes": ["By Löwdin's projections, Mn's d orbitals hold 5.28 electrons, and dxy + dx²−y² − (dxz + dyz)/2 − dz² is −0.01, with z along the axis of Vzz. These counts move charge from anions to cations, so they compare only between sites with like neighbours, and to about 0.03 electron. A positive imbalance makes Vzz more positive, but uneven p orbitals, which aren't counted, often outweigh it.", "Where the asymmetry is near 1, Vzz's sign and axis say little."]}, "run_times": {"this_property": ["r²SCAN+U single point with electric field gradients (16 atoms, 200 k-points, spin-polarised): 49 s on 16 vCPUs (AMD EPYC).", "r²SCAN+U single point (16 atoms, 200 k-points, spin-polarised): 78 s on 16 vCPUs (AMD EPYC).", "Together these used 34 vCPU-minutes."]}}